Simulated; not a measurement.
{"formula": "Rb2ReI4Br2", "space_group": "C2/m", "property": "Bader charges", "method": {"name": "r²SCAN+rVV10, with Bader's analysis of the density", "program": "our DFT code", "known_error": "In our tests on over 100 crystals, our DFT code's and VASP's mean charges of an element differed by 0.01 e in the median, and by about 0.3 e at most, in perchlorates, where our DFT code's match a calculation with all the electrons."}, "notes": ["A Bader charge is not an oxidation state: in a salt it's usually smaller, and in an alloy it also counts how the atoms share the space.", "Our own script averages the atoms' charges, and gives any maximum of the density on a bond between two like atoms of a non-metal or metalloid to those atoms.", "The values leave out spin–orbit coupling.", "The remaining notes are on the crystal's structure and ground state.", "Without a U, the gap in r²SCAN+rVV10 of a compound with moments on an open d shell can be several times too narrow.", "With spin–orbit coupling a gap in r²SCAN+rVV10 is usually too narrow, so it needn't be nearer the real one than the gap without.", "The magnetic orders were compared without spin–orbit coupling, which is strong on Re, and can change which is lowest.", "r²SCAN+rVV10 can choose the wrong magnetic order, or give one to a crystal that really has none."], "values": {"mean_charges_e": {"Rb": 0.85, "Re": 1.18, "I": -0.45, "Br": -0.54}, "mean_basin_volumes_Å3": {"Rb": 29.1, "Re": 16.5, "I": 45.9, "Br": 36.4}}, "structure": {"cell": {"a": 11.169, "b": 11.42, "c": 7.639, "beta": 137.14}, "sites": [["Rb", "4h", 0, 0.2272, 0.5], ["Re", "2a", 0, 0, 0], ["I", "4g", 0, 0.2399, 0], ["I", "4i", 0.2809, 0, 0.0768], ["Br", "4i", 0.2076, 0, 0.4794]], "relaxed_in": "r²SCAN+rVV10", "starting_structure": "a calculated one from the Alexandria database"}, "ground_state": {"method": "r²SCAN+rVV10", "program": "our DFT code", "energy_above_hull_meV_per_atom": 2, "magnetic_order": "antiferromagnetic"}, "run_times": {"this_property": ["Our DFT code, r²SCAN+rVV10 single point with Bader charges (18 atoms, 64 k-points, spin-polarised): 74 s on 16 vCPUs (Intel Xeon)."]}}